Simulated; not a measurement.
{"series": "Capture at the levels of C_O–N_O in α-quartz SiO₂", "what_changes": "the charge", "about": "These values are gathered from the members' own records, and the series may have further members that aren't given here. A pair of members is compared in the methods that have both. The methods disagree on it if two put it in opposite orders, each by more than any stated margin, and it's otherwise too close to tell if one is within that margin. Signs are counted likewise. A percentage is null where the mean size is within the margin. Agreement between methods doesn't show that they're right.", "quantities": [{"quantity": "the level above the valence band, in eV", "methods_and_checks": ["DFT, in supercells of 120 to 224 sites, with the screened hybrid HSE06, r²SCAN with 1/ε∞ of exact exchange (DD-r²SCAN), the middle-range hybrid HISS and plain r²SCAN. Each has its own band edges and its own curves, along the line between the two charges' minima. A small v is a vacancy. HSE06's levels passed their lab check, missing 55 measured ones, mostly in Si, Ge and GaN, by 0.13 eV on average (10% of the gap), while HISS's and r²SCAN's failed it. HSE06's differences within a host missed by 0.14 eV, nearly their own mean size, its only three in oxides were about 0.4 eV too shallow, and no gate oxide or silicon nitride was checked."], "members": [{"member": "(+1/0)", "note": "Its own record has further notes. In C_O–N_O(+1), C has left its site. In C_O–N_O(0), C has left its site.", "HSE06": 3.48, "DD-r²SCAN": 4.98, "HISS": 4.07, "r²SCAN": 2.59}, {"member": "(-2/-3)", "note": "-2 is never the stable charge. Its own record has further notes.", "HSE06": 6.2, "DD-r²SCAN": 8.25, "HISS": 7.11, "r²SCAN": 5.36}], "agreement": {"margin": 0.03, "all methods": {"on_each_member's_sign": {"disagree": 0}, "on_each_pair's_order": {"disagree": 0}}, "DD-r²SCAN against HSE06": {"on_each_member's_sign": {"disagree": 0}, "on_each_pair's_order": {"disagree": 0}, "mean_difference": 1.78, "mean_absolute_difference_as_percent_of_the_mean_size": 36.7, "mean_absolute_difference_in_changes_between_members_as_percent_of_their_mean_size": 20.2}, "HISS against HSE06": {"on_each_member's_sign": {"disagree": 0}, "on_each_pair's_order": {"disagree": 0}, "mean_difference": 0.75, "mean_absolute_difference_as_percent_of_the_mean_size": 15.5, "mean_absolute_difference_in_changes_between_members_as_percent_of_their_mean_size": 11.8}, "r²SCAN against HSE06": {"on_each_member's_sign": {"disagree": 0}, "on_each_pair's_order": {"disagree": 0}, "mean_difference": -0.865, "mean_absolute_difference_as_percent_of_the_mean_size": 17.9, "mean_absolute_difference_in_changes_between_members_as_percent_of_their_mean_size": 1.8}}}, {"quantity": "the mean of the two charges' relaxation energies, in eV", "methods_and_checks": ["DFT, in supercells of 120 to 224 sites, with the screened hybrid HSE06, r²SCAN with 1/ε∞ of exact exchange (DD-r²SCAN), the middle-range hybrid HISS and plain r²SCAN. Each has its own band edges and its own curves, along the line between the two charges' minima. A small v is a vacancy. These missed their lab check: 20 in HSE06, mostly in GaN, were too large by 0.17 eV on average (53% of their mean), as an offset and not a factor, though changes within a host were good to 28%."], "members": [{"member": "(+1/0)", "note": "Its own record has further notes. In C_O–N_O(+1), C has left its site. In C_O–N_O(0), C has left its site.", "HSE06": 1.43, "DD-r²SCAN": 1.55, "r²SCAN": 1.38}, {"member": "(-2/-3)", "note": "-2 is never the stable charge. Its own record has further notes.", "HSE06": 2.04, "DD-r²SCAN": 2.17, "HISS": 2.16, "r²SCAN": 1.94}]}, {"quantity": "the classical barrier to capturing an electron, in eV, where the level is in the gap and the curves give one under 2.5", "methods_and_checks": ["DFT, in supercells of 120 to 224 sites, with the screened hybrid HSE06, r²SCAN with 1/ε∞ of exact exchange (DD-r²SCAN), the middle-range hybrid HISS and plain r²SCAN. Each has its own band edges and its own curves, along the line between the two charges' minima. A small v is a vacancy. These missed their lab check: half of 16 in HSE06 were 0.12 to 2.3 eV where the measured activation energy is under 0.09, so a high one doesn't show that the real capture is slow."], "members": [{"member": "(+1/0)", "note": "Its own record has further notes. In C_O–N_O(+1), C has left its site. In C_O–N_O(0), C has left its site. r²SCAN's rests on an extended curve."}, {"member": "(-2/-3)", "note": "-2 is never the stable charge. Its own record has further notes.", "DD-r²SCAN": 0.05}]}]}